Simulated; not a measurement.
{"material": "monolayer PdS₂ on TaSe₂", "family": "contacts to monolayer semiconductors", "design": {"channel": "PdS2", "contact": "TaSe2", "face": null}, "system": "monolayer PdS₂ on TaSe₂", "channel": "PdS₂", "contact": "TaSe₂", "contact_structure": "2H", "contact_face": "(0001)", "method": "One unstrained sheet on a slab of the contact, relaxed in r²SCAN+rVV10 by our DFT code, with 0.1 eV of Gaussian smearing, from a structure that the learned potential PET-MAD had chosen and relaxed. The free sheet's HSE06 band edges, with spin–orbit shifts from r²SCAN in VASP, are placed by the electrostatic potential at the sheet's innermost atoms. The values are the cells' weighted mean.", "check_against_measurements": {"summary": "Against published spectra of 18 monolayers on clean conductors (such as those of Bruix et al.), hole barriers were 0.20 eV off (root mean square, and 0.64 at worst), and the change from one channel to another 0.13 eV off, while three monolayer transistors' electron barriers (Xing et al. and Liu et al.) were 0.16 to 0.63 eV under the calculated ones. The change from one contact to another is much less sure: in those spectra it was 0.23 eV off, no better than predicting no change (0.20), and in devices, mostly of thicker flakes that were calculated as one sheet, it was 0.34 eV off against 0.42, a gain that rests on one laboratory's series, with only 5 of 14 large calculated changes measured at half their size or more. One more measured contact gave no result, as its relaxation didn't settle. A later comparison, with one spectrum each of MoSSe, WSSe, PtTe₂, phosphorene, arsenene and PbI₂ (such as that of Sakano et al.), was worse: their hole barriers were 0.38 eV off (0.73 for phosphorene), and a change of channel 0.41 eV, against 0.73 for predicting none. Beyond those, only the dichalcogenides of Mo and W, PtSe₂, InSe and GaSe were compared. The other properties, the metallic compounds and most of the other contacts weren't.", "properties": {"electron barrier": {"bar": "missed, with an error of 0.23 eV in a change of contact in spectra, against 0.20 for predicting no change, though it met the bar in devices and, over all the spectra, for a change of channel", "least_change_taken_as_resolved": "0.45 eV"}, "hole barrier": {"bar": "missed, with an error of 0.23 eV in a change of contact in spectra, against 0.20 for predicting no change, though it met the bar in devices and, over all the spectra, for a change of channel", "least_change_taken_as_resolved": "0.45 eV"}}, "failed": {"a barrier's change between two contacts, against spectra": "an error in a change of 0.23 eV, against a bar of 0.40 and 0.20 for predicting no change, though it beat that against devices"}}, "limits": "This is an ideal, clean and static contact to an undoped sheet, unlike a metal that is evaporated straight onto one. The free sheet's edges are moved rigidly, which leaves out the contact's screening of the gap and the mixing of their states. Barriers read from transistors can be far lower. Only pure Fe, Co and Ni have spin, and no charge density wave is looked for, though a contact's free top layer can relax into one. The sheet can shift one thin slab's work function by up to about 0.3 eV.", "definitions": "The electron barrier is the sheet's conduction edge less the Fermi level, and the hole barrier the Fermi level less its valence edge. The spacing is between the two facing planes of atoms. The work of separation parts the two without letting either relax.", "free_sheet": {"structure": "pentagonal", "lattice_A": [5.407, 5.526], "ionisation_energy_eV": 6.224, "electron_affinity_eV": 3.987}, "values": {"electron_barrier_eV": 1.43, "hole_barrier_eV": 0.807, "work_function_of_slab_underside_eV": 5.602, "vacuum_level_change_on_adding_sheet_eV": -0.159, "rigid_work_of_separation_J_per_m2": 0.286, "spacing_between_outer_planes_A": 3.169}, "cells": [{"contact_thickness": "2 layers", "contact_strains": [-0.0052, -0.0296], "area_A2": 149.4, "weight": 0.394, "values": {"electron_barrier_eV": 1.381, "hole_barrier_eV": 0.856, "work_function_of_slab_underside_eV": 5.557, "vacuum_level_change_on_adding_sheet_eV": -0.162, "rigid_work_of_separation_J_per_m2": 0.293, "spacing_between_outer_planes_A": 3.177}, "largest_force_eV_per_A": 0.022, "structure_from_learned_potential": {"cell_A": [[-10.814, 5.526, 0.0], [-5.407, -11.052, 0.0], [0.0, 0.0, 28.538]], "symbols": ["S", "S", "Pd", "Pd", "S", "S", "S", "S", "Pd", "Pd", "S", "S", "S", "S", "Pd", "Pd", "S", "S", "S", "S", "Pd", "Pd", "S", "S", "S", "S", "Pd", "Pd", "S", "S", "Se", "Se", "Se", "Se", "Se", "Se", "Se", "Se", "Se", "Se", "Se", "Se", "Se", "Se", "Se", "Ta", "Ta", "Ta", "Ta", "Ta", "Ta", "Ta", "Ta", "Ta", "Ta", "Ta", "Ta", "Ta", "Ta", "Ta", "Se", "Se", "Se", "Se", "Se", "Se", "Se", "Se", "Se", "Se", "Se", "Se", "Se", "Se", "Se", "Se", "Se", "Se", "Se", "Se", "Se", "Se", "Se", "Se", "Se", "Se", "Se", "Se", "Se", "Se", "Ta", "Ta", "Ta", "Ta", "Ta", "Ta", "Ta", "Ta", "Ta", "Ta", "Ta", "Ta", "Ta", "Ta", "Ta", "Se", "Se", "Se", "Se", "Se", "Se", "Se", "Se", "Se", "Se", "Se", "Se", "Se", "Se", "Se"], "positions_A": [[-19.672, -1.048, 21.395], [-18.067, 1.703, 21.489], [-17.511, -0.44, 20.78], [-14.808, 2.33, 20.846], [-16.959, 2.921, 20.215], [-15.341, 0.164, 20.214], [-19.647, 4.488, 21.509], [-18.038, 7.262, 21.426], [-17.512, 5.093, 20.795], [-14.818, 7.858, 20.722], [-16.973, 8.475, 20.099], [-15.365, 5.686, 20.12], [-14.268, -1.053, 21.522], [-12.666, 1.733, 21.538], [-12.113, -0.427, 20.884], [-9.396, 2.336, 20.846], [-11.555, 2.939, 20.248], [-9.967, 0.178, 20.251], [-14.269, 4.506, 21.452], [-12.675, 7.265, 21.425], [-12.108, 5.101, 20.82], [-9.398, 7.85, 20.824], [-11.54, 8.455, 20.143], [-9.941, 5.69, 20.197], [-8.829, 4.491, 21.489], [-7.246, 7.243, 21.487], [-6.693, 5.101, 20.783], [-3.994, 7.864, 20.833], [-6.152, 8.478, 20.215], [-4.548, 5.728, 20.139], [-0.131, -0.097, 16.931], [-3.353, -1.213, 16.922], [-4.07, -4.49, 16.912], [-4.784, -7.819, 16.959], [-5.886, 1.004, 16.927], [-6.6, -2.284, 16.893], [-7.312, -5.605, 16.969], [-8.047, -8.941, 16.954], [-8.412, 3.214, 16.955], [-9.109, -0.097, 16.902], [-9.834, -3.395, 16.946], [-10.563, -6.736, 16.94], [-11.647, 2.105, 16.906], [-12.363, -1.176, 16.942], [-13.084, -4.514, 16.971], [-2.055, 0.27, 15.252], [-5.259, -0.825, 15.231], [-6.009, -4.159, 15.247], [-6.724, -7.466, 15.289], [-7.804, 1.387, 15.242], [-8.534, -1.954, 15.228], [-9.24, -5.26, 15.282], [-9.965, -8.587, 15.258], [-10.322, 3.583, 15.253], [-11.038, 0.26, 15.232], [-11.776, -3.046, 15.281], [-12.501, -6.368, 15.278], [-2.751, -3.046, 15.222], [-3.48, -6.367, 15.261], [-15.005, -4.153, 15.282], [-0.108, -0.08, 13.585], [-3.346, -1.189, 13.547], [-4.08, -4.522, 13.564], [-4.806, -7.835, 13.596], [-5.877, 1.024, 13.561], [-6.594, -2.303, 13.558], [-7.331, -5.631, 13.589], [-8.035, -8.919, 13.582], [-8.398, 3.239, 13.571], [-9.113, -0.088, 13.551], [-9.862, -3.427, 13.582], [-10.569, -6.718, 13.595], [-11.633, 2.122, 13.554], [-12.373, -1.21, 13.578], [-13.09, -4.513, 13.597], [-1.322, -1.474, 10.361], [-4.566, -2.579, 10.361], [-5.287, -5.894, 10.361], [-6.008, -9.21, 10.361], [-7.089, -0.368, 10.361], [-7.81, -3.684, 10.361], [-8.531, -7.0, 10.361], [-3.845, 0.737, 10.361], [-9.612, 1.842, 10.361], [-10.333, -1.474, 10.361], [-11.054, -4.789, 10.361], [-6.368, 2.947, 10.361], [-12.857, 0.737, 10.361], [-13.578, -2.579, 10.361], [-14.298, -5.894, 10.361], [-1.922, 0.368, 8.688], [-5.167, -0.737, 8.688], [-5.888, -4.052, 8.688], [-6.608, -7.368, 8.688], [-7.69, 1.474, 8.688], [-8.411, -1.842, 8.688], [-9.132, -5.158, 8.688], [-9.853, -8.473, 8.688], [-10.213, 3.684, 8.688], [-10.934, 0.368, 8.688], [-11.655, -2.947, 8.688], [-12.376, -6.263, 8.688], [-2.643, -2.947, 8.688], [-3.364, -6.263, 8.688], [-14.899, -4.052, 8.688], [-1.322, -1.474, 7.0], [-4.566, -2.579, 7.0], [-5.287, -5.894, 7.0], [-6.008, -9.21, 7.0], [-7.089, -0.368, 7.0], [-7.81, -3.684, 7.0], [-8.531, -7.0, 7.0], [-3.845, 0.737, 7.0], [-9.612, 1.842, 7.0], [-10.333, -1.474, 7.0], [-11.054, -4.789, 7.0], [-6.368, 2.947, 7.0], [-12.857, 0.737, 7.0], [-13.578, -2.579, 7.0], [-14.298, -5.894, 7.0]]}, "structure_after_dft": {"cell_A": [[-10.814, 5.526, 0.0], [-5.407, -11.052, 0.0], [0.0, 0.0, 28.538]], "symbols": ["S", "S", "Pd", "Pd", "S", "S", "S", "S", "Pd", "Pd", "S", "S", "S", "S", "Pd", "Pd", "S", "S", "S", "S", "Pd", "Pd", "S", "S", "S", "S", "Pd", "Pd", "S", "S", "Se", "Se", "Se", "Se", "Se", "Se", "Se", "Se", "Se", "Se", "Se", "Se", "Se", "Se", "Se", "Ta", "Ta", "Ta", "Ta", "Ta", "Ta", "Ta", "Ta", "Ta", "Ta", "Ta", "Ta", "Ta", "Ta", "Ta", "Se", "Se", "Se", "Se", "Se", "Se", "Se", "Se", "Se", "Se", "Se", "Se", "Se", "Se", "Se", "Se", "Se", "Se", "Se", "Se", "Se", "Se", "Se", "Se", "Se", "Se", "Se", "Se", "Se", "Se", "Ta", "Ta", "Ta", "Ta", "Ta", "Ta", "Ta", "Ta", "Ta", "Ta", "Ta", "Ta", "Ta", "Ta", "Ta", "Se", "Se", "Se", "Se", "Se", "Se", "Se", "Se", "Se", "Se", "Se", "Se", "Se", "Se", "Se"], "positions_A": [[-19.681, -1.055, 21.302], [-18.076, 1.707, 21.409], [-17.52, -0.435, 20.713], [-14.806, 2.335, 20.774], [-16.953, 2.908, 20.113], [-15.349, 0.167, 20.159], [-19.637, 4.497, 21.379], [-18.035, 7.256, 21.273], [-17.511, 5.093, 20.649], [-14.818, 7.861, 20.598], [-16.966, 8.489, 19.955], [-15.355, 5.682, 19.995], [-14.262, -1.058, 21.461], [-12.672, 1.731, 21.473], [-12.121, -0.422, 20.806], [-9.394, 2.343, 20.733], [-11.562, 2.952, 20.184], [-9.992, 0.192, 20.144], [-14.279, 4.513, 21.37], [-12.696, 7.264, 21.346], [-12.115, 5.109, 20.756], [-9.393, 7.854, 20.758], [-11.537, 8.464, 20.083], [-9.949, 5.701, 20.126], [-8.812, 4.48, 21.391], [-7.245, 7.232, 21.404], [-6.692, 5.104, 20.669], [-3.991, 7.875, 20.736], [-6.153, 8.485, 20.132], [-4.545, 5.743, 20.045], [-0.038, -0.07, 16.855], [-3.25, -1.183, 16.89], [-3.972, -4.456, 16.897], [-4.718, -7.765, 16.984], [-5.814, 1.052, 16.921], [-6.51, -2.257, 16.799], [-7.236, -5.567, 16.974], [-7.951, -8.874, 16.982], [-8.32, 3.257, 16.953], [-9.007, -0.052, 16.92], [-9.758, -3.391, 16.902], [-10.471, -6.714, 16.931], [-11.56, 2.122, 16.879], [-12.293, -1.108, 16.951], [-12.986, -4.475, 16.919], [-2.022, 0.404, 15.236], [-5.144, -0.712, 15.209], [-5.889, -4.208, 15.224], [-6.617, -7.401, 15.268], [-7.751, 1.429, 15.224], [-8.531, -1.886, 15.204], [-9.14, -5.29, 15.253], [-9.838, -8.602, 15.242], [-10.216, 3.555, 15.228], [-10.887, 0.246, 15.211], [-11.704, -2.887, 15.255], [-12.373, -6.364, 15.266], [-2.652, -3.035, 15.2], [-3.445, -6.384, 15.237], [-14.923, -4.031, 15.264], [-0.018, -0.052, 13.62], [-3.24, -1.158, 13.548], [-3.98, -4.484, 13.539], [-4.735, -7.785, 13.536], [-5.806, 1.078, 13.531], [-6.504, -2.276, 13.597], [-7.246, -5.593, 13.545], [-7.94, -8.856, 13.53], [-8.301, 3.281, 13.543], [-9.01, -0.039, 13.499], [-9.779, -3.415, 13.581], [-10.481, -6.698, 13.574], [-11.547, 2.141, 13.535], [-12.301, -1.138, 13.528], [-12.991, -4.48, 13.627], [-1.322, -1.474, 10.443], [-4.566, -2.579, 10.443], [-5.287, -5.894, 10.443], [-6.008, -9.21, 10.443], [-7.089, -0.368, 10.443], [-7.81, -3.684, 10.443], [-8.531, -7.0, 10.443], [-3.845, 0.737, 10.443], [-9.612, 1.842, 10.443], [-10.333, -1.474, 10.443], [-11.054, -4.789, 10.443], [-6.368, 2.947, 10.443], [-12.857, 0.737, 10.443], [-13.578, -2.579, 10.443], [-14.298, -5.894, 10.443], [-1.922, 0.368, 8.768], [-5.167, -0.737, 8.768], [-5.888, -4.052, 8.768], [-6.608, -7.368, 8.768], [-7.69, 1.474, 8.768], [-8.411, -1.842, 8.768], [-9.132, -5.158, 8.768], [-9.853, -8.473, 8.768], [-10.213, 3.684, 8.768], [-10.934, 0.368, 8.768], [-11.655, -2.947, 8.768], [-12.376, -6.263, 8.768], [-2.643, -2.947, 8.768], [-3.364, -6.263, 8.768], [-14.899, -4.052, 8.768], [-1.322, -1.474, 7.083], [-4.566, -2.579, 7.083], [-5.287, -5.894, 7.083], [-6.008, -9.21, 7.083], [-7.089, -0.368, 7.083], [-7.81, -3.684, 7.083], [-8.531, -7.0, 7.083], [-3.845, 0.737, 7.083], [-9.612, 1.842, 7.083], [-10.333, -1.474, 7.083], [-11.054, -4.789, 7.083], [-6.368, 2.947, 7.083], [-12.857, 0.737, 7.083], [-13.578, -2.579, 7.083], [-14.298, -5.894, 7.083]]}}, {"contact_thickness": "2 layers", "contact_strains": [0.0339, -0.0113], "area_A2": 179.28, "weight": 0.606, "values": {"electron_barrier_eV": 1.461, "hole_barrier_eV": 0.776, "work_function_of_slab_underside_eV": 5.632, "vacuum_level_change_on_adding_sheet_eV": -0.156, "rigid_work_of_separation_J_per_m2": 0.281, "spacing_between_outer_planes_A": 3.164}, "largest_force_eV_per_A": 0.04, "structure_from_learned_potential": {"cell_A": [[5.407, 11.052, 0.0], [-10.814, 11.052, 0.0], [0.0, 0.0, 28.452]], "symbols": ["S", "S", "Pd", "Pd", "S", "S", "S", "S", "Pd", "Pd", "S", "S", "S", "S", "Pd", "Pd", "S", "S", "S", "S", "Pd", "Pd", "S", "S", "S", "S", "Pd", "Pd", "S", "S", "S", "S", "Pd", "Pd", "S", "S", "Se", "Se", "Se", "Se", "Se", "Se", "Se", "Se", "Se", "Se", "Se", "Se", "Se", "Se", "Se", "Se", "Se", "Ta", "Ta", "Ta", "Ta", "Ta", "Ta", "Ta", "Ta", "Ta", "Ta", "Ta", "Ta", "Ta", "Ta", "Ta", "Ta", "Ta", "Se", "Se", "Se", "Se", "Se", "Se", "Se", "Se", "Se", "Se", "Se", "Se", "Se", "Se", "Se", "Se", "Se", "Se", "Se", "Se", "Se", "Se", "Se", "Se", "Se", "Se", "Se", "Se", "Se", "Se", "Se", "Se", "Se", "Se", "Ta", "Ta", "Ta", "Ta", "Ta", "Ta", "Ta", "Ta", "Ta", "Ta", "Ta", "Ta", "Ta", "Ta", "Ta", "Ta", "Ta", "Se", "Se", "Se", "Se", "Se", "Se", "Se", "Se", "Se", "Se", "Se", "Se", "Se", "Se", "Se", "Se", "Se"], "positions_A": [[-5.339, 6.155, 21.452], [-3.758, 8.928, 21.368], [-3.216, 6.769, 20.706], [-0.505, 9.526, 20.666], [-2.662, 10.15, 20.079], [-1.079, 7.376, 20.007], [-5.386, 11.684, 21.346], [-3.806, 14.433, 21.424], [-3.22, 12.295, 20.741], [-0.501, 15.052, 20.798], [-2.659, 15.657, 20.192], [-1.057, 12.909, 20.142], [-5.408, 17.202, 21.343], [-3.794, 19.98, 21.403], [-3.23, 17.812, 20.788], [-0.516, 20.571, 20.731], [-2.679, 21.149, 20.084], [-1.071, 18.4, 20.179], [0.031, 0.638, 21.312], [1.639, 3.401, 21.246], [2.183, 1.228, 20.641], [4.887, 3.99, 20.661], [2.757, 4.595, 19.95], [4.341, 1.824, 20.022], [0.056, 6.152, 21.256], [1.655, 8.898, 21.269], [2.201, 6.757, 20.575], [4.891, 9.527, 20.666], [2.751, 10.14, 20.002], [4.372, 7.365, 19.994], [0.067, 11.662, 21.377], [1.674, 14.441, 21.368], [2.198, 12.288, 20.671], [4.891, 15.056, 20.61], [2.719, 15.664, 20.037], [4.342, 12.888, 20.0], [-6.023, 7.05, 16.755], [-7.27, 10.305, 16.782], [-8.568, 13.542, 16.844], [0.016, -0.101, 16.85], [-1.274, 3.166, 16.816], [-2.556, 6.41, 16.795], [-3.822, 9.648, 16.76], [-5.05, 12.903, 16.77], [-6.331, 16.15, 16.83], [0.953, 5.76, 16.843], [-0.324, 9.02, 16.817], [-1.601, 12.251, 16.766], [-2.841, 15.497, 16.755], [-4.102, 18.749, 16.828], [3.187, 8.347, 16.83], [1.901, 11.618, 16.825], [0.628, 14.86, 16.802], [-4.113, 7.682, 15.114], [-5.382, 10.948, 15.115], [-6.678, 14.191, 15.175], [-8.898, 11.58, 15.181], [0.673, 3.783, 15.197], [-0.618, 7.041, 15.179], [-1.902, 10.278, 15.132], [-3.159, 13.535, 15.104], [-4.439, 16.799, 15.158], [2.871, 6.365, 15.194], [1.609, 9.635, 15.188], [0.332, 12.893, 15.151], [-0.932, 16.135, 15.116], [-7.63, 8.337, 15.143], [-5.701, 20.039, 15.196], [3.835, 12.225, 15.196], [-2.864, 4.433, 15.161], [-6.042, 7.062, 13.478], [-7.324, 10.311, 13.503], [-8.587, 13.549, 13.537], [0.002, -0.105, 13.541], [-1.25, 3.141, 13.547], [-2.512, 6.39, 13.507], [-3.805, 9.657, 13.47], [-5.101, 12.925, 13.484], [-6.364, 16.156, 13.53], [0.964, 5.744, 13.541], [-0.29, 8.993, 13.522], [-1.566, 12.248, 13.483], [-2.865, 15.522, 13.478], [-4.145, 18.764, 13.516], [3.193, 8.342, 13.552], [1.932, 11.594, 13.534], [0.658, 14.847, 13.494], [-5.725, 9.102, 10.292], [-6.997, 12.352, 10.292], [-8.27, 15.603, 10.292], [0.318, 1.95, 10.292], [-0.954, 5.201, 10.292], [-2.226, 8.452, 10.292], [-3.499, 11.702, 10.292], [-4.771, 14.953, 10.292], [-6.043, 18.204, 10.292], [1.272, 7.802, 10.292], [0.0, 11.052, 10.292], [-1.272, 14.303, 10.292], [-2.544, 17.553, 10.292], [-9.224, 9.752, 10.292], [3.499, 10.402, 10.292], [2.226, 13.653, 10.292], [-4.453, 5.851, 10.292], [-4.135, 7.802, 8.654], [-5.407, 11.052, 8.654], [-6.679, 14.303, 8.654], [-8.906, 11.702, 8.654], [0.636, 3.901, 8.654], [-0.636, 7.151, 8.654], [-1.908, 10.402, 8.654], [-3.181, 13.653, 8.654], [-4.453, 16.903, 8.654], [2.862, 6.501, 8.654], [1.59, 9.752, 8.654], [0.318, 13.002, 8.654], [-0.954, 16.253, 8.654], [-7.633, 8.452, 8.654], [-5.725, 20.154, 8.654], [3.817, 12.352, 8.654], [-2.862, 4.551, 8.654], [-5.725, 9.102, 7.0], [-6.997, 12.352, 7.0], [-8.27, 15.603, 7.0], [0.318, 1.95, 7.0], [-0.954, 5.201, 7.0], [-2.226, 8.452, 7.0], [-3.499, 11.702, 7.0], [-4.771, 14.953, 7.0], [-6.043, 18.204, 7.0], [1.272, 7.802, 7.0], [0.0, 11.052, 7.0], [-1.272, 14.303, 7.0], [-2.544, 17.553, 7.0], [-9.224, 9.752, 7.0], [3.499, 10.402, 7.0], [2.226, 13.653, 7.0], [-4.453, 5.851, 7.0]]}, "structure_after_dft": {"cell_A": [[5.407, 11.052, 0.0], [-10.814, 11.052, 0.0], [0.0, 0.0, 28.452]], "symbols": ["S", "S", "Pd", "Pd", "S", "S", "S", "S", "Pd", "Pd", "S", "S", "S", "S", "Pd", "Pd", "S", "S", "S", "S", "Pd", "Pd", "S", "S", "S", "S", "Pd", "Pd", "S", "S", "S", "S", "Pd", "Pd", "S", "S", "Se", "Se", "Se", "Se", "Se", "Se", "Se", "Se", "Se", "Se", "Se", "Se", "Se", "Se", "Se", "Se", "Se", "Ta", "Ta", "Ta", "Ta", "Ta", "Ta", "Ta", "Ta", "Ta", "Ta", "Ta", "Ta", "Ta", "Ta", "Ta", "Ta", "Ta", "Se", "Se", "Se", "Se", "Se", "Se", "Se", "Se", "Se", "Se", "Se", "Se", "Se", "Se", "Se", "Se", "Se", "Se", "Se", "Se", "Se", "Se", "Se", "Se", "Se", "Se", "Se", "Se", "Se", "Se", "Se", "Se", "Se", "Se", "Ta", "Ta", "Ta", "Ta", "Ta", "Ta", "Ta", "Ta", "Ta", "Ta", "Ta", "Ta", "Ta", "Ta", "Ta", "Ta", "Ta", "Se", "Se", "Se", "Se", "Se", "Se", "Se", "Se", "Se", "Se", "Se", "Se", "Se", "Se", "Se", "Se", "Se"], "positions_A": [[-5.329, 6.152, 21.37], [-3.767, 8.92, 21.269], [-3.216, 6.767, 20.607], [-0.496, 9.525, 20.577], [-2.65, 10.155, 19.998], [-1.082, 7.381, 19.916], [-5.392, 11.674, 21.227], [-3.836, 14.417, 21.33], [-3.227, 12.292, 20.649], [-0.493, 15.053, 20.738], [-2.648, 15.658, 20.142], [-1.06, 12.918, 20.086], [-5.432, 17.191, 21.214], [-3.824, 19.964, 21.306], [-3.247, 17.808, 20.71], [-0.519, 20.565, 20.63], [-2.686, 21.136, 19.992], [-1.09, 18.396, 20.106], [0.021, 0.62, 21.197], [1.631, 3.387, 21.121], [2.169, 1.216, 20.531], [4.879, 3.98, 20.528], [2.751, 4.58, 19.808], [4.322, 1.814, 19.901], [0.069, 6.135, 21.14], [1.664, 8.882, 21.141], [2.197, 6.745, 20.428], [4.883, 9.516, 20.525], [2.744, 10.139, 19.865], [4.367, 7.359, 19.838], [0.084, 11.649, 21.293], [1.684, 14.429, 21.272], [2.197, 12.284, 20.556], [4.893, 15.049, 20.483], [2.716, 15.665, 19.93], [4.338, 12.882, 19.877], [-5.992, 7.065, 16.698], [-7.233, 10.326, 16.769], [-8.567, 13.529, 16.822], [0.008, -0.091, 16.854], [-1.248, 3.199, 16.779], [-2.524, 6.422, 16.801], [-3.808, 9.667, 16.75], [-5.04, 12.951, 16.72], [-6.309, 16.203, 16.836], [0.939, 5.808, 16.852], [-0.318, 9.026, 16.834], [-1.613, 12.225, 16.773], [-2.838, 15.53, 16.777], [-4.084, 18.753, 16.87], [3.204, 8.379, 16.774], [1.906, 11.652, 16.755], [0.672, 14.875, 16.775], [-4.035, 7.705, 15.094], [-5.348, 10.965, 15.101], [-6.722, 14.314, 15.161], [-8.908, 11.528, 15.17], [0.754, 3.866, 15.176], [-0.635, 7.091, 15.143], [-1.845, 10.24, 15.108], [-3.058, 13.607, 15.096], [-4.403, 16.828, 15.147], [2.839, 6.333, 15.178], [1.544, 9.618, 15.154], [0.226, 12.937, 15.126], [-0.954, 16.087, 15.105], [-7.692, 8.351, 15.139], [-5.607, 20.04, 15.185], [3.881, 12.272, 15.166], [-2.809, 4.509, 15.125], [-6.019, 7.081, 13.506], [-7.289, 10.327, 13.496], [-8.578, 13.53, 13.532], [0.005, -0.099, 13.515], [-1.216, 3.171, 13.527], [-2.491, 6.41, 13.442], [-3.795, 9.678, 13.448], [-5.085, 12.97, 13.514], [-6.335, 16.21, 13.5], [0.966, 5.79, 13.495], [-0.285, 9.008, 13.446], [-1.586, 12.232, 13.44], [-2.865, 15.557, 13.438], [-4.124, 18.769, 13.466], [3.224, 8.374, 13.573], [1.938, 11.632, 13.55], [0.687, 14.869, 13.48], [-5.725, 9.102, 10.391], [-6.997, 12.352, 10.391], [-8.27, 15.603, 10.391], [0.318, 1.95, 10.391], [-0.954, 5.201, 10.391], [-2.226, 8.452, 10.391], [-3.499, 11.702, 10.391], [-4.771, 14.953, 10.391], [-6.043, 18.204, 10.391], [1.272, 7.802, 10.391], [0.0, 11.052, 10.391], [-1.272, 14.303, 10.391], [-2.544, 17.553, 10.391], [-9.224, 9.752, 10.391], [3.499, 10.402, 10.391], [2.226, 13.653, 10.391], [-4.453, 5.851, 10.391], [-4.135, 7.802, 8.747], [-5.407, 11.052, 8.747], [-6.679, 14.303, 8.747], [-8.906, 11.702, 8.747], [0.636, 3.901, 8.747], [-0.636, 7.151, 8.747], [-1.908, 10.402, 8.747], [-3.181, 13.653, 8.747], [-4.453, 16.903, 8.747], [2.862, 6.501, 8.747], [1.59, 9.752, 8.747], [0.318, 13.002, 8.747], [-0.954, 16.253, 8.747], [-7.633, 8.452, 8.747], [-5.725, 20.154, 8.747], [3.817, 12.352, 8.747], [-2.862, 4.551, 8.747], [-5.725, 9.102, 7.093], [-6.997, 12.352, 7.093], [-8.27, 15.603, 7.093], [0.318, 1.95, 7.093], [-0.954, 5.201, 7.093], [-2.226, 8.452, 7.093], [-3.499, 11.702, 7.093], [-4.771, 14.953, 7.093], [-6.043, 18.204, 7.093], [1.272, 7.802, 7.093], [0.0, 11.052, 7.093], [-1.272, 14.303, 7.093], [-2.544, 17.553, 7.093], [-9.224, 9.752, 7.093], [3.499, 10.402, 7.093], [2.226, 13.653, 7.093], [-4.453, 5.851, 7.093]]}}], "notes_on_the_results": {"notes": ["in the first cell, the contact's top layer has distorted, by up to 0.13 Å, as in a charge density wave that fits this cell or by the sheet's pull, while the slab's bottom was held flat, so the barriers and the step in the vacuum level include any change that this makes in the contact", "in the second cell, the contact's top layer has distorted, by up to 0.13 Å, as in a charge density wave that fits this cell or by the sheet's pull, while the slab's bottom was held flat, so the barriers and the step in the vacuum level include any change that this makes in the contact"]}, "run_times": ["starting structure from the learned potential PET-MAD, 2 runs (120 to 138 atoms): 57 to 63 s each on 16 vCPUs (AMD EPYC).", "r²SCAN+rVV10 relaxation in our DFT code, 2 runs (120 to 138 atoms): 2,935 to 3,755 s each on 60 vCPUs (AMD EPYC, Intel Xeon).", "r²SCAN+rVV10 single point in our DFT code, 2 runs (120 to 138 atoms): 203 to 299 s each on 60 vCPUs (AMD EPYC).", "r²SCAN+rVV10 single points on the whole and its two parts in our DFT code (120 atoms): 246 s on 60 vCPUs (Intel Xeon).", "r²SCAN+rVV10 single points on the whole and its two parts in our DFT code (138 atoms): 336 s on 60 vCPUs (AMD EPYC)."]}